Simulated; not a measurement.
{"subject": "Diffusion of Ar along the coincidence interface of Rh(111) with O-terminated α-quartz SiO2(0001)", "series": ["Solutes and the host's own atoms diffusing along the coincidence interface of Rh(111) with O-terminated α-quartz SiO2(0001), in which the moving element changes", "Diffusion of Ar along interfaces of Rh (fcc), in which the liner or cap changes"], "method": "Plane-wave PAW r²SCAN, at a cutoff of 540 eV, with no spin–orbit coupling, zero-point energy, tunnelling or entropy. The periodic cell has 160 sites and one defect, 9.7 Å from its images. Its size is fixed, as are the atoms at its second interface, 14.8 Å away through the Rh and 11.1 Å on the other side. The perfect crystal's cell has 108 sites, and meshes that are about as dense. A learned potential proposed the defect's forms and the hops between them, some of several atoms at once, from 4.5 Å into the Rh, where heights are negative, to 1.0 Å beyond the interface. The guest wasn't tried on the sites of the SiO2 or inside that, where it may lie lower. An optimiser of ours then relaxed on r²SCAN's forces the forms that might be lowest, and the forms and saddles of the lowest routes, aiming at 0.03 eV/Å, on 6 k-points and with a Gaussian smearing of 0.25 eV. Those runs had no spin. It passed by those of the host's hops that the potential, corrected by the case's DFT results, put about 0.3 eV or more under their route's top. Hops in which atoms pass from site to site in a ring round the cell were left out. Each relaxed hop was traced from end to end, in steps that move no atom by more than about 1 Å, so a short one may have no points but its ends and its top. No frequencies were calculated. Each energy is a single point on 28 k-points, with a search for lower electronic states, extrapolated from a smearing of 0.15 eV. There the program solves a few k-points and interpolates to the rest, and the search's trials take a coarser mesh. The other methods are such single points on r²SCAN's deciding structures, on 28 k-points, scaled to their own volume of Rh: PBEsol (510 eV, lengths × 0.9943) and RPBE (510 eV, lengths × 1.0142). Lengths, charges and moments are r²SCAN's. A route is a chain of hops that carries Ar on without end, at least partly along the named direction, and its migration barrier is its highest point over that defect's lowest form. A guest and its vacancy or extra atom travel together, within about half the cell's width, so routes on which they part are left out. Each activation energy counts from the lowest state in its own cell, so where the interface binds the mover it can have a higher one than the crystal and still carry more. An activation energy adds the cost of forming that defect from the lowest state of Ar in the same cell, with the host's atoms taken from or given to the perfect crystal.", "known_errors": "In random cases without a gap, a second search, twice as hard and on another potential, changed the easiest direction's value by 0.03 eV on average (2% of the mean value), and by over 0.1 eV in 4 of 32, and the other direction's by 0.02 eV on average (1% of the mean value), and by over 0.1 eV in 3 of 32. In tests, mostly of metals' grain boundaries, a new search in a cell of about twice the area changed the easiest direction's value by 0.15 eV on average (8% of the mean value), and by over 0.1 eV in 7 of 12, and the other direction's by 0.13 eV on average (6% of the mean value), and by over 0.1 eV in 3 of 11. One ordered boundary or interface at 0 K isn't a real one, which is more disordered and has many routes.", "lab_check": "This sort missed its lab check, of activation energies along wires' interfaces. Differences between liners or caps were off by 0.39 eV, or 128% of their measured size. Real liners and caps are often amorphous, and ours are crystals.", "clean_interface": {"method": "r²SCAN", "surface_cells_of_wire_and_partner": [13, 4], "angle_between_their_shortest_lattice_vectors_deg": 13.9, "wire_strain_percent": 0, "partner_principal_strains_percent": [-1.5, -1.5], "wire_thickness_A": 14.8, "partner_thickness_A": 11.1, "wire_atoms_in_a_full_layer": 13, "wire_atoms_added_at_the_interface": 1, "wires_outer_layers": [{"atoms": 1, "spacing_from_the_partners_first_layer_A": -0.61}, {"atoms": 13, "spacing_from_the_partners_first_layer_A": 1.71}], "pairs_across_the_interface": {"Rh-O": {"shortest_A": 1.97, "within_2.5_A": {"pairs_per_nm2": 20.9, "mean_A": 2.13}}, "Rh-Si": {"shortest_A": 2.73, "within_3.04_A": {"pairs_per_nm2": 3.7, "mean_A": 2.9}}}, "work_of_parting_one_layer_within_the_wire_J_m2": 4.72, "found_by": "learned potentials' searches over translations and the number of the wire's atoms, with the lowest forms relaxed in r²SCAN. The orientation and termination were chosen, and the interface was kept sharp."}, "doubts": ["Some of these results are doubtful; see the notes after them."], "in_the_perfect_crystal": [{"defect": "Ar on a site", "searched": {"PET-MAD": {"starts": 5, "forms": 1}, "r²SCAN": {"forms": 1}}, "forms": [{"form": "A", "Ar": {"neighbours_A": {"Rh": [2.77, 2.77, 2.77, 2.77, 2.77, 2.77, 2.77, 2.77, 2.77, 2.77, 2.77, 2.77]}, "next_atom_beyond_those_A": 3.78, "Voronoi_volume_A3": 15.0, "from_the_nearest_Rh_site_A": 0.0, "Bader_charge_e": -0.1}, "over_the_lowest_form_eV": {"r²SCAN": 0.0}}], "lowest_form_over_the_lowest_state_of_Ar_here_eV": {"r²SCAN": 0.0, "PBEsol": 0.0, "RPBE": 0.0}}, {"defect": "Ar in place of Rh, with one Rh vacancy", "searched": {"PET-MAD": {"starts": 20, "forms": 4, "paths": 8}, "r²SCAN": {"forms": 2, "paths": 1}}, "forms": [{"form": "A", "Ar": {"neighbours_A": {"Rh": [2.46, 2.46, 2.46, 2.47]}, "next_atom_beyond_those_A": 3.05, "Voronoi_volume_A3": 17.9, "from_the_nearest_Rh_site_A": 1.34, "Bader_charge_e": -0.07}, "emptiest_Rh_site_before_it_was_emptied": {"neighbours_A": {"Rh": [2.69, 2.69, 2.69, 2.69, 2.69, 2.69, 2.69, 2.69, 2.69, 2.69, 2.69, 2.69]}, "next_atom_beyond_those_A": 3.8, "Voronoi_volume_A3": 13.7}, "nearest_atom_to_that_site_now_A": 1.35, "Ar_to_that_A": 1.35, "over_the_lowest_form_eV": {"r²SCAN": 0.0}}, {"form": "B", "Ar": {"neighbours_A": {"Rh": [2.75, 2.75, 2.75, 2.75, 2.75, 2.77, 2.77, 2.79, 2.79, 2.8, 2.82, 2.82]}, "next_atom_beyond_those_A": 3.73, "Voronoi_volume_A3": 15.1, "from_the_nearest_Rh_site_A": 0.07, "Bader_charge_e": -0.1}, "emptiest_Rh_site_before_it_was_emptied": {"neighbours_A": {"Rh": [2.69, 2.69, 2.69, 2.69, 2.69, 2.69, 2.69, 2.69, 2.69, 2.69, 2.69, 2.69]}, "next_atom_beyond_those_A": 3.8, "Voronoi_volume_A3": 13.7}, "nearest_atom_to_that_site_now_A": 2.56, "Ar_to_that_A": 4.59, "over_the_lowest_form_eV": {"r²SCAN": 1.34}}], "lowest_form_over_the_lowest_state_of_Ar_here_eV": {"r²SCAN": 0.36, "PBEsol": 0.62, "RPBE": 0.38}, "main_hops": [{"hop": 1, "between_forms": ["A", "B"], "atoms_that_move_A": [["Rh", 2.53], ["Ar", 1.28]], "Ar_at_the_top": {"neighbours_A": {"Rh": [2.53, 2.54, 2.6, 2.66, 2.81, 2.86, 2.97, 2.98, 2.99, 3.04, 3.07]}, "next_atom_beyond_those_A": 3.2, "Voronoi_volume_A3": 16.0, "Bader_charge_e": -0.09}, "top_over_its_two_ends_eV": {"r²SCAN": [2.35, 1.02]}, "top_over_the_lowest_form_eV": {"r²SCAN": 2.35}}], "lowest_route_in_any_direction": {"hops_in_a_repeat": 4, "repeat_A": 2.69, "highest_hop": 1, "migration_barrier_eV": {"r²SCAN": 2.35, "PBEsol": 2.48, "RPBE": 2.16}}}, {"defect": "Ar as an interstitial, or on a site beside an interstitial Rh atom", "not_calculated": "The learned potential put this defect's forms, and any routes that it found, over 1 eV above another's."}], "at_the_interface": [{"defect": "Ar on a site", "searched": {"PET-MAD": {"starts": 42, "forms": 26}, "r²SCAN": {"forms": 1}}, "forms": [{"form": "A", "Ar": {"height_A": 0.23, "neighbours_A": {"Rh": [2.66, 2.78, 2.88, 3.14, 3.27], "O": [2.68, 2.7, 2.81, 2.91, 2.94, 3.15, 3.16], "Si": [2.94, 3.28]}, "next_atom_beyond_those_A": 3.38, "Voronoi_volume_A3": 17.8, "from_the_nearest_Rh_site_A": 1.24, "Bader_charge_e": -0.01}, "host_atoms_well_off_their_sites": 1, "over_the_lowest_form_eV": {"r²SCAN": 0.0}}], "lowest_form_over_the_lowest_state_of_Ar_here_eV": {"r²SCAN": 0.5, "PBEsol": 0.45, "RPBE": 0.64}}, {"defect": "Ar in place of Rh, with one Rh vacancy", "searched": {"PET-MAD": {"starts": 292, "forms": 220, "paths": 290}, "r²SCAN": {"forms": 30, "paths": 12, "further_tops_looked_at": 16}}, "forms": [{"form": "A", "Ar": {"height_A": 0.0, "neighbours_A": {"Rh": [2.53, 2.77, 3.27, 3.3], "O": [2.78, 2.86, 2.88, 2.89, 2.94, 3.0], "Si": [3.14, 3.24]}, "next_atom_beyond_those_A": 3.34, "Voronoi_volume_A3": 19.6, "from_the_nearest_Rh_site_A": 1.28, "Bader_charge_e": 0.0}, "emptiest_Rh_site_before_it_was_emptied": {"height_A": -1.03, "neighbours_A": {"O": [2.17, 2.79], "Rh": [2.56, 2.61, 2.63, 2.64, 2.65, 2.68, 2.69, 2.71, 2.79], "Si": [3.04]}, "next_atom_beyond_those_A": 3.39, "Voronoi_volume_A3": 13.6}, "nearest_atom_to_that_site_now_A": 2.06, "Ar_to_that_A": 2.06, "host_atoms_well_off_their_sites": 1, "over_the_lowest_form_eV": {"r²SCAN": 0.0}}, {"form": "B", "Ar": {"height_A": 0.05, "neighbours_A": {"Rh": [2.43, 2.88], "O": [2.66, 2.75, 2.86, 2.9, 3.0], "Si": [3.05, 3.18]}, "next_atom_beyond_those_A": 3.27, "Voronoi_volume_A3": 19.6, "from_the_nearest_Rh_site_A": 1.7, "Bader_charge_e": 0.01, "moment_muB": 0.01}, "emptiest_Rh_site_before_it_was_emptied": {"height_A": -0.93, "neighbours_A": {"O": [2.0]}, "next_atom_beyond_those_A": 2.62, "Voronoi_volume_A3": 13.0}, "nearest_atom_to_that_site_now_A": 1.78, "Ar_to_that_A": 1.78, "host_atoms_well_off_their_sites": 4, "over_the_lowest_form_eV": {"r²SCAN": 0.9}}, {"form": "C", "Ar": {"height_A": 0.1, "neighbours_A": {"Rh": [2.41], "O": [2.58]}, "next_atom_beyond_those_A": 2.84, "Voronoi_volume_A3": 20.5, "from_the_nearest_Rh_site_A": 1.37, "Bader_charge_e": 0.02}, "emptiest_Rh_site_before_it_was_emptied": {"height_A": -1.0, "neighbours_A": {"O": [2.17]}, "next_atom_beyond_those_A": 2.61, "Voronoi_volume_A3": 13.4}, "nearest_atom_to_that_site_now_A": 2.25, "Ar_to_that_A": 2.25, "host_atoms_well_off_their_sites": 3, "over_the_lowest_form_eV": {"r²SCAN": 1.07}}, {"form": "D", "Ar": {"height_A": 0.05, "neighbours_A": {"Rh": [2.51, 2.79], "O": [2.76, 2.86, 2.86, 2.9, 3.04, 3.07], "Si": [2.99]}, "next_atom_beyond_those_A": 3.33, "Voronoi_volume_A3": 20.0, "from_the_nearest_Rh_site_A": 1.37, "Bader_charge_e": 0.01}, "emptiest_Rh_site_before_it_was_emptied": {"height_A": -0.93, "neighbours_A": {"O": [2.0]}, "next_atom_beyond_those_A": 2.62, "Voronoi_volume_A3": 13.0}, "nearest_atom_to_that_site_now_A": 2.02, "Ar_to_that_A": 2.02, "host_atoms_well_off_their_sites": 3, "over_the_lowest_form_eV": {"r²SCAN": 1.11}}, {"form": "E", "Ar": {"height_A": -0.02, "neighbours_A": {"O": [2.62, 2.84, 3.05, 3.05], "Rh": [2.62, 2.71, 3.23], "Si": [3.22]}, "next_atom_beyond_those_A": 3.41, "Voronoi_volume_A3": 21.3, "from_the_nearest_Rh_site_A": 1.41, "Bader_charge_e": 0.0, "moment_muB": 0.01}, "emptiest_Rh_site_before_it_was_emptied": {"height_A": -0.92, "neighbours_A": {"O": [2.01]}, "next_atom_beyond_those_A": 2.61, "Voronoi_volume_A3": 13.8}, "nearest_atom_to_that_site_now_A": 1.89, "Ar_to_that_A": 1.89, "host_atoms_well_off_their_sites": 2, "over_the_lowest_form_eV": {"r²SCAN": 1.69}}], "lowest_form_over_the_lowest_state_of_Ar_here_eV": {"r²SCAN": 0.0, "PBEsol": 0.0, "RPBE": 0.0}, "main_hops": [{"hop": 1, "between_forms": ["D", "E"], "atoms_that_move_A": [["Rh", 2.89], ["Ar", 1.08]], "Ar_at_the_top": {"height_A": 0.24, "neighbours_A": {"Rh": [2.42, 2.88], "O": [2.57, 2.68, 2.9, 2.95, 3.04]}, "next_atom_beyond_those_A": 3.2, "Voronoi_volume_A3": 19.5, "Bader_charge_e": 0.01, "moment_muB": 0.01}, "top_over_its_two_ends_eV": {"r²SCAN": [2.01, 1.43]}, "top_over_the_lowest_form_eV": {"r²SCAN": 3.12}}, {"hop": 2, "between_forms": ["C", "B"], "atoms_that_move_A": [["Rh", 3.04], ["Ar", 0.98]], "Ar_at_the_top": {"height_A": 0.64, "neighbours_A": {"Rh": [2.27], "O": [2.51, 2.54, 2.66, 2.74, 2.77, 2.97], "Si": [2.77]}, "next_atom_beyond_those_A": 3.03, "Voronoi_volume_A3": 17.0, "Bader_charge_e": 0.02, "moment_muB": 0.01}, "top_over_its_two_ends_eV": {"r²SCAN": [2.14, 2.31]}, "top_over_the_lowest_form_eV": {"r²SCAN": 3.22}}], "lowest_route_along_[-101]": {"hops_in_a_repeat": 16, "repeat_A": {"[-101]": 6.72, "[1-21]": 6.98}, "highest_hop": 2, "migration_barrier_eV": {"r²SCAN": 3.22, "PBEsol": 3.24, "RPBE": 3.01}}, "lowest_route_along_[1-21]": {"hops_in_a_repeat": 16, "repeat_A": {"[-101]": 6.72, "[1-21]": 6.98}, "highest_hop": 2, "migration_barrier_eV": {"r²SCAN": 3.22, "PBEsol": 3.24, "RPBE": 3.01}}}, {"defect": "Ar as an interstitial, or on a site beside an interstitial Rh atom", "searched": {"PET-MAD": {"starts": 317, "forms": 107, "paths": 109}, "r²SCAN": {"forms": 9, "paths": 3, "further_tops_looked_at": 1}}, "forms": [{"form": "A", "Ar": {"height_A": 0.92, "neighbours_A": {"Rh": [2.24, 2.89], "O": [2.47, 2.5, 2.68, 2.74, 2.83, 2.89], "Si": [2.82, 2.83, 2.9]}, "next_atom_beyond_those_A": 3.05, "Voronoi_volume_A3": 14.5, "from_the_nearest_Rh_site_A": 1.96, "Bader_charge_e": 0.02}, "host_atoms_well_off_their_sites": 1, "over_the_lowest_form_eV": {"r²SCAN": 0.0}}, {"form": "B", "Ar": {"height_A": 1.1, "neighbours_A": {"Rh": [2.32], "O": [2.42, 2.57, 2.74, 2.79, 2.8], "Si": [2.78, 2.94]}, "next_atom_beyond_those_A": 2.98, "Voronoi_volume_A3": 16.4, "from_the_nearest_Rh_site_A": 2.18, "Bader_charge_e": 0.02}, "host_atoms_well_off_their_sites": 3, "over_the_lowest_form_eV": {"r²SCAN": 0.08}}, {"form": "C", "Ar": {"height_A": 1.05, "neighbours_A": {"Rh": [2.27], "O": [2.46, 2.58, 2.61, 2.63, 2.7, 2.87], "Si": [2.73, 2.92]}, "next_atom_beyond_those_A": 3.04, "Voronoi_volume_A3": 15.4, "from_the_nearest_Rh_site_A": 2.06, "Bader_charge_e": 0.03}, "host_atoms_well_off_their_sites": 4, "over_the_lowest_form_eV": {"r²SCAN": 0.15}}, {"form": "D", "Ar": {"height_A": 0.96, "neighbours_A": {"Rh": [2.24], "O": [2.41, 2.63, 2.64, 2.71, 2.72, 2.73, 2.87], "Si": [2.61, 2.9]}, "next_atom_beyond_those_A": 2.97, "Voronoi_volume_A3": 14.4, "from_the_nearest_Rh_site_A": 1.93, "Bader_charge_e": 0.03}, "host_atoms_well_off_their_sites": 4, "over_the_lowest_form_eV": {"r²SCAN": 0.56}}], "main_hops": [{"hop": 1, "between_forms": ["C", "D"], "atoms_that_move_A": [["Ar", 5.55]], "Ar_at_the_top": {"height_A": 1.09, "neighbours_A": {"Rh": [2.54, 2.62, 3.03, 3.18], "O": [2.56, 2.58, 2.62, 2.74, 2.78], "Si": [2.77, 2.9, 3.04]}, "next_atom_beyond_those_A": 3.46, "Voronoi_volume_A3": 16.3, "Bader_charge_e": 0.01}, "top_over_its_two_ends_eV": {"r²SCAN": [0.92, 0.51]}}], "lowest_route_along_[-101]": {"hops_in_a_repeat": 3, "repeat_A": {"[-101]": 6.72, "[1-21]": 6.98}, "highest_hop": 1}, "lowest_route_along_[1-21]": {"hops_in_a_repeat": 3, "repeat_A": {"[-101]": 6.72, "[1-21]": 6.98}, "highest_hop": 1}}], "result": {"in the perfect crystal": {"carried_in_r²SCAN_by": "Ar in place of Rh, with one Rh vacancy", "activation_energy_eV": {"r²SCAN": 2.72, "PBEsol": 3.1, "RPBE": 2.54}}, "along [-101]": {"carried_in_r²SCAN_by": "Ar as an interstitial, or on a site beside an interstitial Rh atom", "activation_energy_eV": {"r²SCAN": 2.61, "PBEsol": 2.34, "RPBE": 2.52}}, "along [1-21]": {"carried_in_r²SCAN_by": "Ar as an interstitial, or on a site beside an interstitial Rh atom", "activation_energy_eV": {"r²SCAN": 2.61, "PBEsol": 2.34, "RPBE": 2.52}}, "segregation_energy_eV_negative_if_bound": {"r²SCAN": -5.2, "PBEsol": -4.99, "RPBE": -5.08}, "easiest_top_over_the_lowest_state_in_the_perfect_crystal_eV": {"r²SCAN": -2.59, "PBEsol": -2.65, "RPBE": -2.55}, "easiest_direction_less_the_perfect_crystal_eV": {"r²SCAN": -0.11, "PBEsol": -0.77, "RPBE": -0.02}, "agreement": "In r²SCAN and PBEsol the activation energy is lower along the interface. In RPBE the difference is within 0.05 eV of zero. They span 0.75 eV, or 97% of the largest.", "with_the_segregation_energy_counted": {"about": "That difference plus the segregation energy is the change in the activation energy of the flux of Ar, while it's dilute and in equilibrium with the perfect crystal. A strongly bound one soon fills its sites, and then gains less.", "easiest_direction_less_the_perfect_crystal_eV": {"r²SCAN": -5.31, "PBEsol": -5.76, "RPBE": -5.1}, "agreement": "The methods agree on the sign. In r²SCAN, PBEsol and RPBE that flux has a lower activation energy along the interface. They span 0.66 eV, or 11% of the largest."}, "log10_rates": {"about": "The common logarithm of (kT/h) exp(−E/kT), per second, with that activation energy as E. The prefactor is assumed, and entropies and correlation are left out, so it may be off by a few powers of ten.", "at_100_C": {"easiest direction": {"r²SCAN": -22.4, "PBEsol": -18.7, "RPBE": -21.1, "spread": 3.7}, "perfect crystal": {"r²SCAN": -23.8, "PBEsol": -29.0, "RPBE": -21.4, "spread": 7.6}}, "at_400_C": {"easiest direction": {"r²SCAN": -6.4, "PBEsol": -4.4, "RPBE": -5.7, "spread": 2.0}, "perfect crystal": {"r²SCAN": -7.2, "PBEsol": -10.1, "RPBE": -5.9, "spread": 4.2}}}}, "structures": {"of": "Ar as an interstitial, or on a site beside an interstitial Rh atom, at the interface, relaxed in r²SCAN", "cell_A": [[9.4058, 2.3273, 0.0], [-6.7184, 6.982, 0.0], [1.2485, 0.1723, 25.9086]], "interface_at_z_A": 12.95, "symbols": "Si Si Si Si O O O O O O O O Rh Rh Rh Rh Rh Rh Rh Rh Rh Rh Rh Rh Rh O O O O O O O O Si Si Si Si O O O O O O O O Si Si Si Si O O O O O O O O Si Si Si Si O O O O O O O O Si Si Si Si O O O O O O O O Rh Rh Rh Rh Rh Rh Rh Rh Rh Rh Rh Rh Rh Rh Rh Rh Rh Rh Rh Rh Rh Rh Rh Rh Rh Rh Rh Rh Rh Rh Rh Rh Rh Rh Rh Rh Rh Rh Rh Rh Rh Rh Rh Rh Rh Rh Rh Rh Rh Rh Rh Rh Rh Rh Rh Rh Rh Rh Rh Rh Rh Rh Rh Rh Rh Rh Rh Rh Rh Rh Rh Rh Rh Rh Rh Rh Rh Rh Rh Ar", "lowest_form_A": [[6.76, 2.8, 22.11], [3.54, 5.82, 22.06], [2.09, 1.31, 22.21], [-1.37, 5.14, 22.06], [6.55, 1.61, 23.21], [3.37, 4.38, 22.75], [-4.51, 6.91, 23.08], [-1.42, 3.8, 22.94], [-1.53, 6.42, 23.09], [1.36, 2.38, 23.24], [3.61, 6.9, 23.31], [6.4, 4.16, 22.87], [-2.98, 6.44, 24.56], [2.43, 1.87, 24.94], [1.06, 4.14, 24.84], [-0.33, 6.39, 24.82], [5.12, 1.81, 24.82], [3.71, 4.15, 24.73], [2.33, 6.46, 24.86], [1.05, 8.77, 24.84], [6.4, 4.16, 24.82], [5.03, 6.44, 24.83], [3.72, 8.83, 24.82], [-0.25, 1.8, 24.83], [-1.66, 4.07, 24.86], [4.92, 1.45, 13.79], [1.08, 4.23, 13.74], [9.49, 1.79, 14.02], [5.47, 5.97, 13.6], [0.33, 6.71, 14.15], [3.86, 3.74, 13.81], [-3.73, 6.18, 14.25], [8.1, 4.07, 14.06], [1.1, 5.45, 14.83], [4.33, 2.6, 14.86], [-3.63, 4.65, 14.82], [8.86, 2.96, 14.96], [5.51, 3.2, 15.76], [2.57, 5.93, 15.3], [0.56, 1.36, 15.96], [-2.03, 4.71, 15.33], [0.38, 4.92, 16.2], [3.29, 1.88, 15.9], [4.98, 6.46, 16.12], [7.92, 2.24, 16.05], [6.54, 2.5, 16.8], [3.48, 6.06, 16.61], [1.95, 1.45, 16.76], [-1.11, 4.63, 16.73], [-0.74, 8.04, 17.23], [3.43, 4.67, 17.42], [-4.6, 6.97, 17.45], [-1.3, 3.16, 17.31], [-1.54, 5.71, 17.85], [1.82, 2.58, 17.89], [3.05, 7.26, 17.6], [6.67, 3.44, 18.1], [-1.06, 7.13, 18.51], [2.59, 3.83, 18.53], [3.79, 8.45, 18.41], [7.31, 4.84, 18.57], [-2.24, 7.83, 19.36], [1.44, 4.73, 19.18], [9.31, 2.35, 19.04], [6.15, 5.85, 19.0], [0.24, 6.98, 19.46], [3.62, 3.34, 19.65], [4.7, 7.92, 19.62], [-1.08, 2.29, 19.81], [1.05, 5.84, 20.27], [4.36, 2.11, 20.39], [5.69, 6.81, 20.2], [9.12, 3.3, 20.33], [5.83, 2.58, 20.82], [2.38, 6.34, 21.04], [1.19, 1.3, 20.88], [-2.46, 5.23, 20.88], [0.09, 5.21, 21.39], [3.57, 1.66, 21.72], [4.93, 5.92, 21.28], [8.28, 2.66, 21.55], [-2.92, 5.53, 1.04], [2.51, 0.88, 1.04], [1.16, 3.21, 1.1], [-0.21, 5.52, 1.02], [-1.54, 7.84, 1.11], [3.83, 3.21, 1.03], [2.48, 5.53, 1.11], [1.16, 7.87, 1.04], [6.52, 3.22, 1.03], [5.15, 5.53, 1.04], [3.85, 7.86, 1.05], [-0.19, 0.86, 1.1], [-1.55, 3.21, 1.09], [-1.55, 4.74, 3.26], [-2.87, 7.07, 3.27], [2.5, 2.42, 3.24], [1.15, 4.75, 3.26], [-0.19, 7.06, 3.24], [5.19, 2.41, 3.26], [3.84, 4.74, 3.24], [2.5, 7.07, 3.28], [7.87, 2.41, 3.23], [6.53, 4.74, 3.24], [-4.23, 4.76, 3.22], [-5.56, 7.07, 3.25], [-0.19, 2.42, 3.25], [-0.19, 3.98, 5.44], [-1.53, 6.3, 5.44], [3.85, 1.65, 5.45], [2.5, 3.98, 5.44], [1.17, 6.31, 5.45], [6.54, 1.65, 5.44], [5.19, 3.98, 5.43], [3.84, 6.3, 5.44], [2.5, 8.63, 5.45], [7.88, 3.98, 5.44], [-2.89, 3.97, 5.42], [-4.22, 6.3, 5.44], [1.16, 1.65, 5.44], [1.15, 3.22, 7.63], [-0.17, 5.54, 7.62], [-1.52, 7.86, 7.64], [3.86, 3.22, 7.62], [2.51, 5.53, 7.69], [1.17, 7.87, 7.64], [6.55, 3.21, 7.64], [5.2, 5.54, 7.61], [3.84, 7.85, 7.64], [-0.18, 0.88, 7.63], [-1.53, 3.21, 7.62], [-2.86, 5.52, 7.62], [2.5, 0.88, 7.62], [2.54, 2.44, 9.77], [1.2, 4.76, 9.89], [-0.16, 7.08, 9.79], [5.22, 2.45, 9.77], [3.84, 4.76, 9.85], [2.52, 7.08, 9.92], [7.89, 2.42, 9.88], [6.54, 4.73, 9.85], [5.2, 7.08, 9.78], [-5.55, 7.04, 9.8], [-0.21, 2.43, 9.8], [-1.5, 4.72, 9.82], [-2.87, 7.07, 9.77], [3.91, 1.65, 11.85], [2.51, 4.12, 12.18], [1.11, 6.45, 12.05], [6.52, 1.71, 11.97], [5.19, 3.99, 11.97], [3.91, 6.37, 12.0], [2.54, 8.67, 12.06], [7.89, 4.0, 12.08], [-2.81, 3.99, 11.93], [-4.17, 6.3, 12.0], [1.15, 1.67, 11.74], [-0.17, 4.03, 12.0], [-1.54, 6.3, 11.89], [-1.71, 6.55, 14.34], [1.85, 1.66, 13.88]], "top_of_the_easiest_route_A": [[6.76, 2.8, 22.11], [3.54, 5.82, 22.06], [2.09, 1.31, 22.21], [-1.37, 5.14, 22.06], [6.55, 1.61, 23.21], [3.37, 4.38, 22.75], [-4.51, 6.91, 23.08], [-1.42, 3.8, 22.94], [-1.53, 6.42, 23.09], [1.36, 2.38, 23.24], [3.61, 6.9, 23.31], [6.4, 4.16, 22.87], [-2.98, 6.44, 24.56], [2.43, 1.87, 24.94], [1.06, 4.14, 24.84], [-0.33, 6.39, 24.82], [5.12, 1.81, 24.82], [3.71, 4.15, 24.73], [2.33, 6.46, 24.86], [1.05, 8.77, 24.84], [6.4, 4.16, 24.82], [5.03, 6.44, 24.83], [3.72, 8.83, 24.82], [-0.25, 1.8, 24.83], [-1.66, 4.07, 24.86], [4.76, 1.5, 13.68], [0.92, 5.0, 13.58], [9.41, 1.75, 13.97], [6.8, 6.36, 13.99], [0.05, 7.19, 14.65], [2.84, 3.14, 14.1], [-3.87, 6.24, 14.16], [8.07, 4.05, 13.89], [0.91, 5.87, 14.96], [3.98, 2.36, 14.9], [-3.48, 4.91, 15.05], [8.88, 3.02, 14.84], [5.27, 3.01, 15.67], [2.4, 6.25, 15.44], [0.69, 1.48, 15.56], [-2.27, 5.44, 16.04], [0.3, 4.96, 16.16], [3.32, 1.41, 16.01], [4.87, 6.6, 16.1], [7.9, 2.53, 16.03], [6.45, 2.56, 16.71], [3.42, 6.15, 16.68], [1.84, 1.39, 16.67], [-1.08, 4.81, 16.98], [-0.57, 8.09, 17.33], [3.39, 4.66, 17.29], [-4.94, 6.95, 17.43], [-1.34, 3.27, 17.32], [-1.18, 5.72, 18.3], [1.76, 2.61, 17.74], [3.0, 7.15, 17.86], [6.48, 3.61, 17.95], [-0.89, 7.26, 18.67], [2.54, 3.84, 18.43], [3.66, 8.45, 18.54], [7.22, 4.92, 18.53], [-2.18, 7.9, 19.39], [1.44, 4.8, 19.11], [9.17, 2.35, 19.12], [6.1, 5.99, 18.96], [0.39, 7.2, 19.66], [3.56, 3.34, 19.58], [4.67, 8.05, 19.72], [-1.21, 2.3, 19.79], [1.06, 5.86, 20.27], [4.34, 2.18, 20.38], [5.66, 6.89, 20.22], [9.06, 3.37, 20.36], [5.8, 2.68, 20.82], [2.38, 6.32, 21.06], [1.14, 1.36, 20.88], [-2.5, 5.27, 20.93], [0.07, 5.18, 21.34], [3.55, 1.7, 21.7], [4.92, 5.92, 21.26], [8.29, 2.7, 21.61], [-2.91, 5.51, 1.04], [2.52, 0.86, 1.03], [1.17, 3.2, 1.1], [-0.2, 5.51, 1.02], [-1.53, 7.83, 1.1], [3.84, 3.19, 1.03], [2.49, 5.51, 1.1], [1.17, 7.86, 1.04], [6.53, 3.2, 1.03], [5.15, 5.52, 1.04], [3.86, 7.84, 1.05], [-0.18, 0.84, 1.1], [-1.55, 3.19, 1.09], [-1.53, 4.7, 3.26], [-2.85, 7.04, 3.26], [2.52, 2.38, 3.24], [1.17, 4.72, 3.25], [-0.18, 7.03, 3.24], [5.2, 2.38, 3.25], [3.86, 4.71, 3.24], [2.51, 7.04, 3.27], [7.89, 2.38, 3.23], [6.55, 4.7, 3.24], [-4.21, 4.72, 3.22], [-5.55, 7.04, 3.23], [-0.17, 2.39, 3.25], [-0.16, 3.93, 5.43], [-1.5, 6.25, 5.43], [3.87, 1.6, 5.44], [2.52, 3.92, 5.43], [1.19, 6.26, 5.44], [6.55, 1.6, 5.43], [5.21, 3.93, 5.43], [3.87, 6.25, 5.43], [2.53, 8.58, 5.44], [7.9, 3.93, 5.43], [-2.86, 3.92, 5.43], [-4.19, 6.25, 5.44], [1.18, 1.6, 5.44], [1.18, 3.15, 7.62], [-0.14, 5.48, 7.62], [-1.49, 7.8, 7.62], [3.88, 3.14, 7.62], [2.54, 5.47, 7.64], [1.2, 7.8, 7.62], [6.58, 3.14, 7.61], [5.22, 5.48, 7.6], [3.88, 7.81, 7.63], [-0.15, 0.82, 7.62], [-1.48, 3.14, 7.63], [-2.83, 5.46, 7.62], [2.53, 0.81, 7.63], [2.56, 2.34, 9.8], [1.24, 4.67, 9.81], [-0.12, 7.02, 9.8], [5.26, 2.37, 9.75], [3.89, 4.68, 9.78], [2.55, 7.03, 9.84], [7.94, 2.37, 9.84], [6.61, 4.71, 9.8], [5.25, 7.02, 9.82], [-5.51, 7.0, 9.85], [-0.13, 2.37, 9.83], [-1.47, 4.68, 9.81], [-2.82, 6.99, 9.77], [3.92, 1.57, 11.84], [2.6, 3.77, 12.09], [1.22, 6.22, 11.94], [6.6, 1.59, 11.95], [5.28, 3.89, 11.84], [3.88, 6.24, 11.88], [2.56, 8.57, 12.03], [7.95, 3.94, 11.96], [-2.77, 3.93, 11.99], [-4.18, 6.21, 12.06], [1.24, 1.56, 11.94], [-0.07, 3.91, 11.99], [-1.48, 6.25, 11.9], [-1.8, 6.65, 14.28], [4.51, 5.08, 14.04]]}, "notes_on_the_results": {"doubts": ["For Ar as an interstitial, or on a site beside an interstitial Rh atom, at the interface: the host can rebuild around it into a structure that is 2.13 eV lower in r²SCAN, at the relaxations' settings. That was set aside, so its forms here are only metastable, and a route through rebuilt ones might have a lower top.", "For Ar as an interstitial, or on a site beside an interstitial Rh atom, at the interface: it probably lies lower just beyond the searched zone, so it may not stay at the interface."]}, "run_times": ["search for forms and paths on the learned potential PET-MAD, 27 runs (107 to 161 atoms): 2 to 2,117 s each on 8 vCPUs (AMD EPYC, Intel Xeon).", "search for forms and paths on the learned potential PET-MAD, 2 runs (159 to 161 atoms): 5,632 to 9,314 s each on 16 vCPUs (AMD EPYC).", "force constants on the learned potential PET-MAD, from which DFT's optimiser starts, 19 runs (159 to 161 atoms): 46 to 314 s each on 8 vCPUs (AMD EPYC, Intel Xeon).", "r²SCAN relaxations of forms, paths and saddles in the DFT code, 27 runs (159 to 161 atoms): 13 to 314 s each on one H100.", "r²SCAN single point, with a search for lower electronic states, in the DFT code, 18 runs (107 to 161 atoms): 41 to 114 s each on one H100.", "PBEsol stresses of the perfect crystal, for its lattice, in the DFT code (1 atoms): 6 s on 16 vCPUs (AMD EPYC).", "PBEsol single point, with a search for lower electronic states, in the DFT code, 10 runs (107 to 161 atoms): 22 to 33 s each on one H100.", "RPBE stresses of the perfect crystal, for its lattice, in the DFT code (1 atoms): 5 s on 16 vCPUs (AMD EPYC).", "RPBE single point, with a search for lower electronic states, in the DFT code, 9 runs (107 to 161 atoms): 24 to 32 s each on one H100.", "RPBE single point, with a search for lower electronic states, in the DFT code (160 atoms): 27 s on one H200.", "r²SCAN relaxations of forms, paths and saddles in the DFT code, 4 runs (107 to 108 atoms): 362 to 720 s each on 8 vCPUs (AMD EPYC 9755).", "r²SCAN single point, with a search for lower electronic states, in the DFT code (108 atoms): 37 s on one H200."]}